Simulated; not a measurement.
{"formula": "CuAsS", "space_group": "Pnma", "property": "orbital make-up of the electronic states", "method": {"name": "r²SCAN, with Löwdin's projections of the states", "program": "our DFT code", "known_error": "In our tests on 61 crystals, our DFT code and VASP agreed within 0.05 eV on a centre and 1 point on a share nine times in ten, but another choice of orbitals often changes a share by 10 to 60% of itself, and typically moves a centre by 0.1 eV, or by 0.3 for an early metal's d and 0.7 for a metal's p."}, "notes": ["Our DFT code projects the states on free atoms' orbitals, made orthogonal by Löwdin's method, and our own script averages over energy, so counts and shares are approximate.", "A shell's centre is the mean energy of the middle 80% of its filled states, over all its element's atoms, and its marks are the means around their 10% and 90% points. Its count includes its share of the bonds, so a formally empty shell has one too.", "Energies are from the Fermi level, and states are counted down to −12 eV, or −17 for As 4s, As 4p and S 3p. A shell may have gaps between its marks, so its centre is a mean and needn't be a level. Weight in a distant band can pull a mark far out, and the centre too.", "Densities of states are of both spins, and are converged to about 5%, except beside narrow peaks and in dips. Those at the Fermi level are averaged over about 0.1 eV, so beside a steep edge they take in its tail.", "The rest of the states lies in shells that aren't named, such as most elements' outer s, or in no orbital, as between the atoms. Most metals' empty p shells aren't projected on, so their neighbours' counts and shares take in part of that weight.", "The remaining notes are on the crystal's structure and ground state.", "r²SCAN puts Cu's and Ag's filled d levels too high, so such a compound's gap is typically 0.6 to 1.1 eV too narrow, and can close."], "structure": {"cell": {"a": 11.339, "b": 3.77, "c": 5.41}, "sites": [["Cu", "4c", 0.1741, 0.25, 0.0671], ["As", "4c", 0.0134, 0.25, 0.3486], ["S", "4c", 0.3317, 0.25, 0.3272]], "relaxed_in": "r²SCAN", "starting_structure": "a measured one from the Crystallography Open Database"}, "values": {"filled_shells": {"Cu 3d": {"electrons_per_atom": 9.7, "centre_eV": -2.9, "lower_mark_eV": -4.8, "upper_mark_eV": -1.7}, "As 4s": {"electrons_per_atom": 1.7, "centre_eV": -12.06, "lower_mark_eV": -15.8, "upper_mark_eV": -5.4}, "As 4p": {"electrons_per_atom": 3.2, "centre_eV": null, "lower_mark_eV": null, "upper_mark_eV": -1.8}, "S 3p": {"electrons_per_atom": 4.7, "centre_eV": -4.85, "lower_mark_eV": -7.2, "upper_mark_eV": -1.5}}, "states_at_the_fermi_level_per_eV_per_atom": 0.016, "mean_states_per_eV_per_atom_in_ranges_from_the_fermi_level": {"−1.5 to 0 eV": 0.32, "−0.3 to 0 eV": 0.03, "0 to 0.3 eV": 0.055, "0 to 1.5 eV": 0.33}, "shares_at_the_fermi_level_percent": {"As 4p": 37, "S 3p": 28, "Cu 3d": 21, "As 4s": 5, "the rest": 9}, "states_at_the_fermi_level_per_eV_per_atom_of_its_element": {"Cu 3d": 0.01, "As 4s": 0.002, "As 4p": 0.018, "S 3p": 0.013}}, "ground_state": {"method": "r²SCAN", "program": "our DFT code", "energy_above_hull_meV_per_atom": 0, "magnetic_order": "none"}, "notes_on_the_results": {"notes": ["Part of As 4p lies far down, among the s bands, which pull its lower mark down to −10.5 eV, and can pull its centre too, which comes out at −5.09 eV, so neither is given as a value.", "Within 1.5 eV of the Fermi level the density of states, per eV and atom and averaged over about 0.1 eV, is highest (0.89) at the lower end of that range. Within 1.5 eV of the Fermi level it is lowest (0.010) at −0.05 eV."]}, "run_times": {"this_property": ["Our DFT code, r²SCAN single point with density of states (12 atoms, 210 k-points, 1,224-point k-mesh for the density of states): 45 s on 16 vCPUs (Intel Xeon)."]}}